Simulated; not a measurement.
{"formula": "SrCaNiF6", "space_group": "P-31c", "property": "electronic permittivity and Born charges", "method": {"name": "HSE06 perturbation theory, with the ions held, on the structure from r²SCAN+U (U = 2.4 eV on Ni), in its magnetic order", "program": "dft", "known_error": "In our tests of HSE06 on 15 magnetic insulators, beside four in which it gave no value or didn't finish, the electronic permittivity was typically 6% from the measured one, and no crystal's mean error was much over 10%, except in two compounds of Eu, whose values were 20 and 51% too high."}, "notes": ["The indices and the reflectance, at normal incidence, hold well below the gap and above the vibrations, and the polarisability is by Clausius and Mossotti's relation. A single permittivity is a mean over directions, and the single index and the reflectance follow from the mean electronic permittivity. The principal indices are listed lowest first, and the birefringence is their spread.", "Tensors have x along a and y in the plane of a and b, and a Born tensor is that of the atom at its site's listed position, with a row for each direction of the field.", "The structure's stability wasn't tested in HSE06.", "The remaining notes are on the crystal's structure and ground state.", "In our tests on five chlorides and bromides, the gap in r²SCAN with a U was up to 1.5 eV too narrow. We have tested no fluoride, whose gap may be several eV too narrow.", "r²SCAN+U can choose the wrong magnetic order, or give one to a crystal that really has none."], "caution": "The crystal's structure or ground state is in some doubt; see the notes after the results.", "values": {"electronic_permittivity": 2.06, "refractive_index": 1.43, "principal_refractive_indices": [1.417, 1.443, 1.443], "birefringence": 0.025, "reflectance_below_the_gap": 0.032, "electronic_polarisability_Å3_per_formula_unit": 8.56, "electronic_permittivity_tensor": [[2.08, 0, 0], [0, 2.08, 0], [0, 0, 2.01]], "born_charges_e": [{"site": "Sr", "mean": 2.46, "tensor": [[2.4, -0.03, 0], [0.03, 2.4, 0], [0, 0, 2.58]]}, {"site": "Ca", "mean": 2.28, "tensor": [[2.46, 0, 0], [0, 2.46, 0], [0, 0, 1.93]]}, {"site": "Ni", "mean": 2.0, "tensor": [[2.09, 0, 0], [0, 2.09, 0], [0, 0, 1.84]]}, {"site": "F", "mean": -1.12, "tensor": [[-1.13, -0.1, 0.1], [-0.08, -1.19, -0.36], [0.11, -0.36, -1.06]]}]}, "structure": {"cell": {"a": 5.57, "c": 10.249}, "sites": [["Sr", "2b", 0, 0, 0], ["Ca", "2c", "1/3", "2/3", 0.25], ["Ni", "2d", "2/3", "1/3", 0.25], ["F", "12i", 0.0311, 0.3689, 0.6397]], "relaxed_in": "r²SCAN+U (U = 2.4 eV on Ni)", "starting_structure": "a calculated one from the Alexandria database"}, "ground_state": {"method": "r²SCAN+U", "program": "dft", "energy_above_hull_meV_per_atom": 71, "magnetic_order": "ferromagnetic", "kind_of_order_is_decided_in_this_method": false}, "notes_on_the_results": {"notes": ["The remaining notes are on the crystal's structure and ground state.", "The magnetic order is undecided, since the lowest states are too close to rank with confidence."]}, "run_times": {"this_property": ["HSE06 single point (18 atoms, 12 k-points, spin-polarised): 30 s on 16 vCPUs (Intel Xeon).", "HSE06 DFPT permittivity and Born charges with their ground state (18 atoms, 12 k-points, further k-points of its own for the field's response, spin-polarised): 4.6 min on 16 vCPUs (Intel Xeon).", "Together these used 81 vCPU-minutes."]}}